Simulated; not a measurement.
{"title": "Diffusion of Cd through θ-TaN, by N vacancies", "series": ["Cd in conducting nitrides, on a non-metal's site", "Guests in θ-TaN, on the N site"], "method": "Plane-wave PAW DFT in our DFT code, in a neutral periodic cell of the ideal crystal, of fixed size, at 0 K, with no zero-point energy or spin–orbit coupling. The learned potential PET-OMat-S 1.0 proposed starting structures, and gives none of the values. r²SCAN relaxed them with quicker settings: a 2×2×2 k-mesh, a smearing of 0.2 eV, coarser grids, larger cores for a host's late metals, and plane waves that fade out around 390 eV. r²SCAN's energies are single points at those structures, on a 6×6×6 mesh (interpolated from a coarser one) with that cutoff at 510 eV and a search for lower electronic and magnetic states, and are extrapolated from a smearing of 0.1 eV to none. PBEsol, RPBE and optB86b-vdW gave single points on the coarse mesh, with spin only where r²SCAN has moments and with those structures stretched to each one's own lattice, and take r²SCAN's correction for the mesh. Tantalum has 13 valence electrons.", "search": "The potential found 8 forms and tried 42 paths between them. r²SCAN then made 7 relaxations, screened the saddles that could matter by single points, and made 4 climbing-image elastic bands, from bent starts. No saddle's vibrations were calculated. The search allows one vacancy, within 5.2 Å of the guest, and at most one host atom on a wrong site, so it leaves out clusters of vacancies. This is diffusion through the perfect lattice, while in a real film grain boundaries are often much faster.", "definitions": "The migration barrier is the highest saddle of the lowest path found on which the guest can travel without end, over the defect's lowest form. The pair has to travel as a whole, so the vacancy must also get round the guest, or leave it and come back. A binding energy is positive where the two attract. The activation energies are the highest saddle over the lone guest on its site, with and without the cost of making the vacancy, and hold at low temperature while few guests are paired. But where a vacancy costs less than the binding energy, most guests on these sites are paired in equilibrium, so the one with equilibrium vacancies counts from the pair, and equals the migration barrier. Clusters aren't allowed for. A guest that prefers another sort of site has to pay that difference too. A removed host atom goes to a reservoir at either of two limits. Each is where the host meets that pure element (body-centred cubic Ta; N₂ gas) or, if that comes first, where the other element's vacancies cost nothing. Each method has its own limits, which are named as in r²SCAN. These are outer bounds, which ignore antisites, the host's other compounds and any that the guest would form. A relaxation volume is by how much the defect would swell the crystal at a fixed shape (which the bulk modulus also assumes), and directions are on the conventional cell's three axes.", "known_errors": "Against measurements, the main method's activation energies with equilibrium vacancies, taken at a pure element's chemical potential or midway between the two and not at these records' narrower limits, were 51% off on average (2.25 eV, and at worst 101% too high, for Mo in MoSi₂) for 10 cases in TiC, ZrC, NbC, NiAl, MoSi₂, TiSi₂, CoSi₂ and TiN, and 9 were too high. That misses our mark for the values. The other functionals erred alike. The cell's size and the search's limits explain a part. The rest, which wasn't tested, is probably that real samples are off stoichiometry, and diffuse by clusters of defects or along boundaries. So diffusion in a real film may be many decades faster. The barrier wasn't checked apart from the other terms. In tests, a final mesh 1.6 times as dense moved 9 barriers by 0.01 eV on average (0.4% of their size, and 0.03 eV at most), and 21 vacancies' formation energies by 0.03 eV on average (1.4% of their size, and 0.13 eV at most). Cells of twice the size moved 14 barriers by 0.09 eV on average (3.0% of their size, and 0.39 eV at most), and 12 vacancies' formation energies by 0.07 eV on average (2.3% of their size, and 0.29 eV at most). VASP in our DFT code's place moved 7 barriers by 0.01 eV on average (0.3% of their size, and 0.02 eV at most), and 4 vacancies' formation energies by 0.01 eV on average (0.3% of their size, and 0.02 eV at most). The search can miss a lower path or form. Of 53 routes that a test searched again, twice as hard and with other potentials, 4 ended with a saddle or a resting form over 0.1 eV lower, and 2 with one that much higher, by up to 23% of the barrier. Binding energies are less sure in proportion. The denser mesh moved 7 of them by 0.03 eV on average (9% of their size, and 0.06 eV at most), and the larger cells moved 10 by 0.04 eV (10%, and 0.14 eV at most).", "doubts": ["Some of these results are doubtful; see the notes after them."], "host": {"name": "θ-TaN", "structure": "WC type", "space_group": "P-6m2 (187)", "r²SCAN lattice constants, Å": [2.936, 2.936, 2.885], "r²SCAN bulk modulus, GPa": 357, "supercell": "128 sites, at least 11.54 Å from their images", "formation energy, eV per atom": {"r²SCAN": -1.33, "PBEsol": -1.33, "RPBE": -0.94, "optB86b-vdW": -1.33}, "r²SCAN mean Bader charges, e": {"Ta": 1.66, "N": -1.66}, "r²SCAN chemical potentials, in eV from the pure elements'": {"Ta-rich": {"Ta": 0.0, "N": -2.65}, "N-rich": {"Ta": -2.65, "N": 0.0}}}, "values": {"migration barrier, eV": {"r²SCAN": 3.88, "PBEsol": 3.41, "RPBE": 3.46, "optB86b-vdW": 3.51}, "vacancy's formation energy, eV": {"against pure N": {"r²SCAN": 5.17, "PBEsol": 5.04, "RPBE": 4.18, "optB86b-vdW": 5.05}, "Ta-rich": {"r²SCAN": 2.52, "PBEsol": 2.37, "RPBE": 2.29, "optB86b-vdW": 2.38}, "N-rich": {"r²SCAN": 5.17, "PBEsol": 5.04, "RPBE": 4.18, "optB86b-vdW": 5.05}}, "activation energy with equilibrium vacancies, eV": {"Ta-rich": {"r²SCAN": 5.5, "PBEsol": 4.96, "RPBE": 4.85, "optB86b-vdW": 5.02}, "N-rich": {"r²SCAN": 8.15, "PBEsol": 7.63, "RPBE": 6.74, "optB86b-vdW": 7.69}}, "binding energy of the lowest pair, eV": {"r²SCAN": 0.9, "PBEsol": 0.82, "RPBE": 0.9, "optB86b-vdW": 0.87}, "activation energy at a fixed concentration of vacancies, eV": {"r²SCAN": 2.98, "PBEsol": 2.59, "RPBE": 2.56, "optB86b-vdW": 2.63}, "r²SCAN binding energy of a pair 5.09 Å apart, partly with the quicker settings, eV": 0.22, "the path's highest hop that moves the guest": {"in which": "the guest moves 2.57 Å", "its top over the lowest pair, eV": {"r²SCAN": 1.5, "PBEsol": 1.47, "RPBE": 1.46, "optB86b-vdW": 1.51}}, "directions": "That barrier is for travel within the (0 0 1) plane or any equivalent. A vacancy that goes further than 5.2 Å from the guest wasn't tried, and might open more directions at that barrier.", "migration barrier in all three dimensions (an upper bound), eV": {"r²SCAN": 4.47, "PBEsol": 4.46, "RPBE": 4.0, "optB86b-vdW": 4.39}, "agreement": "r²SCAN, PBEsol, RPBE and optB86b-vdW put the migration barrier from 3.41 to 3.88 eV, a spread of 12% of r²SCAN's value."}, "rates": {"about": "Each is log₁₀ of a rate in s⁻¹, as ν exp(−E/kT) with that functional's energy. ν is 12 THz, the frequency in a sine-shaped well of the limiting hop's r²SCAN height, length and mass. That leaves out the entropy and the number of equivalent hops, which can add two or more decades, and an error of 0.1 eV is 0.75 decades at 400 °C.", "one pair's passages over the highest saddle": {"100 °C": {"r²SCAN": -39.3, "PBEsol": -33.0, "RPBE": -33.7, "optB86b-vdW": -34.3}, "400 °C": {"r²SCAN": -16.0, "PBEsol": -12.4, "RPBE": -12.8, "optB86b-vdW": -13.2}, "800 °C": {"r²SCAN": -5.1, "PBEsol": -2.9, "RPBE": -3.2, "optB86b-vdW": -3.4}}}, "the lowest form, in r²SCAN": {"form": "The guest is on a site of N, 0.52 Å from its centre. Empty or shared sites: Ta (1.7 Å from the guest), N (3.7 Å from the guest). An atom of Ta (2.5 Å from the guest) lies off the sites, 2.16 Å from an atom of N.", "guest's nearest atoms' distances, Å": {"Ta": [2.4, 2.43, 2.48, 2.5, 2.6, 2.68], "N": [2.65, 2.76, 2.82, 2.88, 3.11]}, "guest's Bader charge, e": -0.55, "guest's Bader volume, Å³": 15.4, "guest's moment, μB": 0.08, "relaxation volume, Å³": 17.9, "atoms around the guest (x y z from it, Å)": "Ta 0.12 -1.49 1.88; Ta -1.48 1.43 -1.31; Ta 0.54 -1.67 -1.75; Ta 1.66 1.36 -1.28; Ta -1.40 1.30 1.77; N -1.39 -2.22 0.40; Ta 1.59 1.27 1.75; N 1.62 -2.21 0.32; N 0.12 0.50 -2.78; N -2.83 0.45 0.28; N 3.06 0.45 0.28; N 0.10 0.41 3.20; Ta -2.75 -1.26 -1.16; N -1.38 2.97 0.27; N 1.59 2.96 0.26"}, "the highest saddle, in r²SCAN": {"on a hop in which": "an atom of N moves 3.09 Å", "that atom's nearest atoms' distances, Å": {"Ta": [2.08, 2.09, 2.24, 2.26, 2.64, 2.67], "Cd": [2.08]}, "guest's nearest atoms' distances, Å": {"N": [2.08], "Ta": [2.37, 2.37, 2.45, 2.45, 2.49, 2.5]}, "guest's Bader charge, e": -0.52, "guest's Bader volume, Å³": 13.9, "guest's moment, μB": 0.03, "relaxation volume, Å³": 20.5, "atoms around the guest (x y z from it, Å)": "N 1.60 -1.33 -0.02; Ta -1.58 0.81 -1.58; Ta -1.57 0.81 1.58; Ta 1.71 0.81 -1.56; Ta 1.70 0.81 1.57; Ta 0.09 -1.96 1.54; Ta 0.09 -1.96 -1.54; N -1.47 2.46 0.00; N 1.57 2.46 0.00; N -2.95 -0.09 0.00; N 0.07 -0.13 -2.97; N 0.07 -0.13 2.97; N -1.40 -2.69 0.00"}, "path": {"about": "Energies here are r²SCAN's with the quicker settings, over form A, which is the lowest with the final ones. These hops can be repeated without end, and each round advances the guest by 2.54 Å along [1 2 0] on average.", "forms": {"A": {"energy, eV": 0.0, "form": "The guest is on a site of N, 0.52 Å from its centre. Empty or shared sites: Ta (1.7 Å from the guest), N (3.7 Å from the guest). An atom of Ta (2.5 Å from the guest) lies off the sites, 2.16 Å from an atom of N."}, "B": {"energy, eV": -0.02, "form": "The guest is on a site of N, 0.18 Å from its centre. Empty site: N (2.8 Å from the guest)."}}, "hops": [{"from": "B", "to": "B", "in which": "an atom of N moves 3.09 Å", "top, eV": 3.82}, {"from": "B", "to": "B", "in which": "an atom of N moves 2.95 Å", "top, eV": 3.52}, {"from": "B", "to": "B", "in which": "the guest moves 2.57 Å", "top, eV": 1.49}]}, "notes_on_the_results": {"doubts": ["In r²SCAN the guest and a vacancy on the N sites still attract by 0.22 eV when 5.09 Å apart. If that comes from the cell's size, that site's solution, binding and activation energies are off by up to as much.", "The final run for the lone guest fell 0.10 eV into another electronic or magnetic state, and the atoms weren't relaxed again.", "The host's atoms are arranged otherwise in the lowest pair than round the lone vacancy. The other methods take r²SCAN's choice for each, which may itself make their binding energies differ."]}, "run_times": ["r²SCAN relaxation of the perfect supercell, in our DFT code (128 atoms): 56 s on 16 vCPUs (AMD EPYC).", "r²SCAN single points at the full cutoff, on the fine mesh with a search for lower electronic states, and on the coarse mesh, in our DFT code, 2 runs (127 to 128 atoms): 532 to 615 s each on 16 vCPUs (AMD EPYC).", "single points in PBEsol, RPBE, optB86b-vdW, in our DFT code, 2 runs (127 to 128 atoms): 117 to 130 s each on 8 vCPUs (AMD EPYC).", "relaxations of a reference crystal or molecule in each functional, in our DFT code, 8 runs (1 to 2 atoms): 5 to 23 s each on 8 vCPUs (AMD EPYC).", "a search for forms and paths with the learned potential PET-OMat-S 1.0, which only proposes structures (127 atoms): 720 s on 8 vCPUs (AMD EPYC).", "a stretch of the search for the lowest path, which is many r²SCAN relaxations and elastic bands, in our DFT code (127 atoms): 113 s on one H100.", "r²SCAN single points at the full cutoff, on the fine mesh with a search for lower electronic states, and on the coarse mesh, in our DFT code, 7 runs (127 to 128 atoms): 55 to 84 s each on one H100.", "single points in PBEsol, RPBE, optB86b-vdW, in our DFT code, 2 runs (127 to 128 atoms): 32 to 155 s each on one H100.", "a search for single sites' forms with the learned potential PET-OMat-S 1.0, which only proposes structures, 2 runs (127 to 128 atoms): 69 to 379 s each on 4 vCPUs (AMD EPYC).", "r²SCAN relaxations of one site, in our DFT code, 2 runs (127 to 128 atoms): 54 to 102 s each on 8 vCPUs (AMD EPYC, AMD EPYC 9755)."]}